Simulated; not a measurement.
{"layers_of": "N", "formula": "N", "series": "Only the coverage changes.", "face": "NiAl(100)", "about": "Part of a network of reactions for the thermal atomic layer deposition of NiAl on itself. The slab was cut from the crystal at rev-vdW-DF2's lattice (a = 2.881 Å), and is 8.6 Å thick, with its lowest 57% of atoms held and Al outermost. In rev-vdW-DF2 its surface energy is 26% above that of the lowest face that was tried, (110), at chemical potentials midway between those of the film's equilibria with its two neighbouring solids. In rev-vdW-DF2's tests of this slab with Cl, CO and an adatom, a finer k-mesh than the energies' moved an energy of adsorption by up to 0.02 eV (1.4%), a wider cell (where the site was the same) by 0.007 eV (0.4%), and more held layers by 0.03 eV (1.9%), where the percentages are of those energies' mean size.", "method": "Plane-wave PAW DFT in our DFT code. rev-vdW-DF2 made the structures and vibrations, from starts that learned potentials proposed, and r²SCAN+rVV10, optB88-vdW and RPBE are single points on those structures. optB88-vdW is close kin to rev-vdW-DF2, so their agreement shows little. RPBE has no dispersion, so it binds large fragments too weakly, to the slab and to each other. A star marks what is adsorbed. Energies are electronic, with no zero-point energy unless they say so. PET-MAD ran with D3 dispersion. The slab is Al48Ni36, with its lowest 48 atoms held, in a cell of 1.00 nm² by 22.5 Å, with a dipole correction. Its k-mesh is 2×2 shifted for structures and 3×3 shifted for energies, which are extrapolated from a Gaussian smearing of 0.2 eV. Each energy had a search for lower electronic states. rev-vdW-DF2's also tested for a magnet, and the other methods have spin only where it found one. Each layer is the lowest that was found with every copy whole and touching the slab, and with no atom of the slab over about 1.8 Å from its site. It has to repeat with the cell, so an order that doesn't fit is missed. Copies may not come within bonding distance, of about 1.25 single bonds, except by metal, Si or B atoms, or as bare P. Nothing here tests a layer against breaking up, or against a compound of the film.", "known_errors": ["Against 9 binding energies of H, O and small molecules on Ru, Rh and Ir, derived from measurements, the mean absolute error was 0.33 eV (29% of the mean size) in rev-vdW-DF2, 0.49 (43%) in r²SCAN+rVV10, 0.33 (29%) in optB88-vdW and 0.29 (25%) in RPBE. In rev-vdW-DF2, all of them were too strong. RPBE's error is mostly that of NH₃ and two alkanes, which it binds too weakly or not at all. In rev-vdW-DF2, 7 differences between them of over 0.2 eV (0.61 on average) were 25% off, and 100% had the right sign. So rev-vdW-DF2 missed our pass mark (0.2 eV and 25%, with differences under 50% off and 85% right in sign). Trends between faces are barely tested. No measured case had a halogen, a precursor or a large ligand, or was on Mo or a compound.", "Against the 7 densest layers seen in vacuum on Ru and Rh, the mean absolute error was 0.10 of a layer (17% of the mean size) in rev-vdW-DF2, 0.14 (23%) in r²SCAN+rVV10, 0.10 (17%) in optB88-vdW and 0.08 (14%) in RPBE. Ours end where one more molecule binds by under 30 kT, partly at assumed temperatures, and Cl's and Br's were 56% and 31% too dense in rev-vdW-DF2, though slow sticking may limit the measured ones. Against 2 measured falls of binding with coverage on Ru, the mean absolute error was 0.18 eV (41% of the mean size) in rev-vdW-DF2, 0.15 (34%) in r²SCAN+rVV10, 0.18 (40%) in optB88-vdW and 0.07 (16%) in RPBE. So rev-vdW-DF2 met our pass mark (20% in the layers, and 0.2 eV and 50% in the falls). No measured case was of a large ligand, or on Mo or a compound.", "For 42 random fragments and faces, a search twice as long from another seed differed by 0.010 eV a copy on average over 216 counts (4% of their mean change with coverage), and 0.24 at worst, where no atom of the slab had moved by over 0.8 Å. Where one had, it was 0.037 eV a copy on average over 69 counts (11% of their mean change with coverage), and 0.23 at worst.", "In 54 random cases with no spin in the narrower cells, VASP's r²SCAN+rVV10 gave the changes in a copy's mean energy with coverage within 0.011 eV of this program's on average (2.4% of their mean size), and 0.05 eV at worst."], "search": "At each count the learned potential PET-MAD began 64 to 96 relaxations, of ordered and random arrangements and of changes to the lowest. Another learned potential also ranked the lowest, with short anneals. DFT relaxed up to 4 of each count, and a lower one may exist.", "reaction": "½ N2(g) → N*", "how_to_read": "A further copy's energy is the mean for those added since the row before. Structures have z from the clean slab's highest atom. Only the last listed copy vibrates, with everything else still, and it needn't be a typical one.", "clean_face_in_rev-vdW-DF2": {"sides_Å": [[10.39, 0.0], [-3.99, 9.59]], "repeats_of_its_smallest_cell": 12, "work_function_eV": 4.22, "highest_atoms_Å": "Ni 2.40 8.79 -1.36; Ni 4.79 7.19 -1.37; Ni 7.19 5.59 -1.36; Ni -1.60 7.99 -1.37; Ni 0.80 6.39 -1.37; Ni 3.20 4.79 -1.37; Ni 5.59 3.20 -1.37; Ni 7.99 1.60 -1.36; Ni -0.80 4.00 -1.36; Ni 1.60 2.40 -1.36; Ni 3.99 0.80 -1.37; Ni 0.00 0.00 -1.37; Al 2.80 6.79 0.00; Al 5.19 5.19 0.00; Al 7.59 3.59 0.00; Al -1.20 5.99 0.00; Al 1.20 4.40 0.00; Al 3.60 2.80 0.00; Al 5.99 1.20 0.00; Al 4.39 9.19 0.00; Al -0.40 2.00 0.00; Al 2.00 0.40 0.00; Al 0.40 8.39 0.00; Al 6.79 7.59 0.00"}, "layers": [{"copies": 1, "per_nm²": 1.0, "each_further_copy_eV": {"rev-vdW-DF2": -1.51, "r²SCAN+rVV10": -1.66, "optB88-vdW": -1.58, "RPBE": -1.04, "range": "0.62 eV, 43% of their mean size (0.15 eV without RPBE)", "signs": "agree"}, "in_rev-vdW-DF2": {"copies_by_their_bonds": {"N to 4 Al and 1 Ni": 1}, "bonds_to_the_slab_Å": {"N–Al": "2.01", "N–Ni": "2.19"}, "mean_bader_charge_e": -2.29, "work_function_eV": 4.13, "largest_move_of_a_slab_atom_Å": 0.32, "the_last_copy's_wavenumbers_cm-1": "375 408 412", "structure_Å": "N 0.80 6.39 0.50"}}, {"copies": 4, "per_nm²": 4.0, "each_further_copy_eV": {"rev-vdW-DF2": -1.59, "r²SCAN+rVV10": -1.74, "optB88-vdW": -1.67, "RPBE": -1.08, "range": "0.66 eV, 43% of their mean size (0.15 eV without RPBE)", "signs": "agree"}, "mean_of_all_copies_eV": {"rev-vdW-DF2": -1.57, "r²SCAN+rVV10": -1.72, "optB88-vdW": -1.64, "RPBE": -1.07}, "in_rev-vdW-DF2": {"copies_by_their_bonds": {"N to 4 Al and 1 Ni": 4}, "bonds_to_the_slab_Å": {"N–Al": "1.99", "N–Ni": "2.10"}, "to_the_nearest_other_copy_Å": "2.88", "mean_bader_charge_e": -2.29, "work_function_eV": 3.96, "largest_move_of_a_slab_atom_Å": 0.32, "the_last_copy's_wavenumbers_cm-1": "396 420 562", "structure_Å": "N 3.99 0.80 0.42; N 5.59 3.20 0.42; N -1.60 7.99 0.42; N 7.19 5.59 0.42"}}, {"copies": 6, "per_nm²": 6.0, "each_further_copy_eV": {"rev-vdW-DF2": -1.22, "r²SCAN+rVV10": -1.45, "optB88-vdW": -1.3, "RPBE": -0.73, "range": "0.72 eV, 61% of their mean size (0.23 eV without RPBE)", "signs": "agree"}, "mean_of_all_copies_eV": {"rev-vdW-DF2": -1.46, "r²SCAN+rVV10": -1.63, "optB88-vdW": -1.53, "RPBE": -0.95}, "in_rev-vdW-DF2": {"copies_by_their_bonds": {"N to 4 Al and 1 Ni": 6}, "bonds_to_the_slab_Å": {"N–Al": "1.96 to 2.04", "N–Ni": "2.09 to 2.14"}, "to_the_nearest_other_copy_Å": "2.79 to 2.84", "mean_bader_charge_e": -2.29, "work_function_eV": 3.66, "largest_move_of_a_slab_atom_Å": 0.31, "the_last_copy's_wavenumbers_cm-1": "352 490 508", "structure_Å": "N 5.56 3.16 0.51; N 1.64 2.37 0.47; N 3.96 0.83 0.47; N -1.58 8.03 0.51; N 3.18 4.75 0.51; N 10.42 0.03 0.51"}}, {"copies": 8, "per_nm²": 8.0, "each_further_copy_eV": {"rev-vdW-DF2": -1.55, "r²SCAN+rVV10": -1.7, "optB88-vdW": -1.63, "RPBE": -1.05, "range": "0.65 eV, 44% of their mean size (0.15 eV without RPBE)", "signs": "agree"}, "mean_of_all_copies_eV": {"rev-vdW-DF2": -1.48, "r²SCAN+rVV10": -1.65, "optB88-vdW": -1.55, "RPBE": -0.98}, "in_rev-vdW-DF2": {"copies_by_their_bonds": {"N to 4 Al and 1 Ni": 8}, "bonds_to_the_slab_Å": {"N–Al": "1.97 to 2.02", "N–Ni": "2.09"}, "to_the_nearest_other_copy_Å": "2.80", "mean_bader_charge_e": -2.27, "work_function_eV": 3.64, "largest_move_of_a_slab_atom_Å": 0.28, "the_last_copy's_wavenumbers_cm-1": "375 488 545", "structure_Å": "N 2.36 8.81 0.48; N 0.77 6.41 0.48; N -0.84 4.02 0.48; N 7.96 1.62 0.48; N 7.22 5.57 0.48; N 5.63 3.17 0.48; N 4.03 0.78 0.48; N -1.56 7.97 0.48"}}, {"copies": 10, "per_nm²": 10.0, "each_further_copy_eV": {"rev-vdW-DF2": -1.26, "r²SCAN+rVV10": -1.36, "optB88-vdW": -1.34, "RPBE": -0.77, "range": "0.59 eV, 50% of their mean size (0.10 eV without RPBE)", "signs": "agree"}, "mean_of_all_copies_eV": {"rev-vdW-DF2": -1.43, "r²SCAN+rVV10": -1.59, "optB88-vdW": -1.51, "RPBE": -0.94}, "in_rev-vdW-DF2": {"copies_by_their_bonds": {"N to 4 Al and 1 Ni": 10}, "bonds_to_the_slab_Å": {"N–Al": "1.97 to 2.09", "N–Ni": "2.03 to 2.06"}, "to_the_nearest_other_copy_Å": "2.84 to 2.88", "mean_bader_charge_e": -2.23, "work_function_eV": 3.73, "largest_move_of_a_slab_atom_Å": 0.31, "the_last_copy's_wavenumbers_cm-1": "371 419 462", "structure_Å": "N 4.02 0.81 0.47; N -0.80 4.03 0.47; N 3.19 4.79 0.51; N 7.96 1.59 0.47; N -1.59 7.96 0.47; N 0.80 6.41 0.43; N 5.61 3.21 0.43; N 2.38 8.78 0.43; N 7.19 5.57 0.43; N 4.79 7.19 0.50"}}, {"copies": 12, "per_nm²": 12.1, "mean_of_all_copies_eV": {"rev-vdW-DF2": -1.51, "r²SCAN+rVV10": -1.67, "optB88-vdW": -1.63, "RPBE": -0.96}, "in_rev-vdW-DF2": {"copies_by_their_bonds": {"N to 3 Al and 1 Ni": 8, "N to 4 Al and 1 Ni": 4}, "bonds_to_the_slab_Å": {"N–Al": "1.83 to 2.13", "N–Ni": "2.04 to 2.15"}, "to_the_nearest_other_copy_Å": "2.74 to 2.88", "mean_bader_charge_e": -2.21, "work_function_eV": 3.69, "largest_move_of_a_slab_atom_Å": 0.86, "the_last_copy_is_bonded": "N to 3 Al and 1 Ni", "the_last_copy's_wavenumbers_cm-1": "305 653 741", "structure_Å": "N 4.26 6.65 0.51; N 1.06 1.86 0.51; N 0.82 6.76 0.47; N 5.70 3.45 0.49; N -0.78 4.37 0.47; N 4.11 1.05 0.49; N -1.49 8.24 0.49; N 5.86 9.05 0.51; N 8.01 1.97 0.47; N 7.30 5.84 0.49; N 2.41 9.16 0.47; N 2.66 4.26 0.51"}}, {"copies": 13, "per_nm²": 13.1, "mean_of_all_copies_eV": {"rev-vdW-DF2": -1.36, "r²SCAN+rVV10": -1.5, "optB88-vdW": -1.49, "RPBE": -0.81}, "in_rev-vdW-DF2": {"copies_by_their_bonds": {"N to 3 Al and 1 Ni": 6, "N to 4 Al and 1 Ni": 4, "N to 3 Al and 2 Ni": 2, "N to 3 Al": 1}, "bonds_to_the_slab_Å": {"N–Al": "1.80 to 2.28", "N–Ni": "1.97 to 2.30"}, "to_the_nearest_other_copy_Å": "2.74 to 2.97", "copies_under_a_slab_atom": 1, "mean_bader_charge_e": -2.19, "work_function_eV": 4.0, "largest_move_of_a_slab_atom_Å": 1.47, "the_last_copy_is_bonded": "N to 3 Al and 1 Ni", "the_last_copy's_wavenumbers_cm-1": "386 595 726", "structure_Å": "N 7.20 5.72 0.53; N 1.14 0.89 -1.29; N 5.62 8.78 0.77; N 0.77 1.64 1.41; N 2.25 9.05 0.49; N -0.87 4.26 0.49; N 7.93 1.84 0.60; N 2.38 3.91 0.22; N 4.01 6.37 0.57; N 5.60 3.32 0.51; N 3.88 0.94 0.46; N -1.64 8.19 0.49; N 0.68 6.68 0.42"}}], "denser_layers": "With 14 copies PET-MAD's relaxations left no such layer: two copies came within bonding distance (61 starts); one of the slab's atoms left its site (3 starts). DFT didn't try that count. So the last row is where the search ended, and a real layer may saturate before or after it.", "unevenness": "In rev-vdW-DF2 these counts lie above patches of a thinner and a denser layer: 6 (0.52 eV a cell), 8 (0.38 eV a cell), 10 (0.83 eV a cell). Either the copies gather into islands, or the denser layer rebuilds the face, or the cell or the search missed a lower arrangement.", "whether_the_methods_agree_on_further_copies": {"margin_eV": 0.05, "on_each_member's_sign": {"agree": 5, "disagree": 0}, "on_each_pair's_order": {"agree": 6, "disagree": 0, "too_close_to_tell": 4}}, "doubts": ["Some of these results are doubtful; see the notes after them."], "notes_on_the_results": {"doubts": ["With 12, 13 in the cell, atoms of the slab move by up to 1.5 Å, which the listed structures don't show. So those energies include a lifting of atoms or a rebuilding of the face, which wasn't searched for itself. They can lie several eV a cell above the lowest, so no further copy's energy is listed between such a row and the next."]}, "run_times": ["a search for a fragment's layers with the learned potential PET-MAD (98 atoms): 1,712 s on 16 vCPUs (Intel Xeon).", "anneals by molecular dynamics, and relaxations with a learned potential, and not DFT, 7 runs (85 to 97 atoms): 83 to 131 s each on one shared H100.", "relaxations with a learned potential, and not DFT, 7 runs (85 to 97 atoms): 1 to 2 s each on one shared H100.", "rev-vdW-DF2 relaxation of a slab in our DFT code, 20 runs (84 to 97 atoms): 38 to 121 s each on 16 vCPUs (AMD EPYC, Intel Xeon).", "rev-vdW-DF2 single point on a slab in our DFT code, with a search for lower electronic states, 9 runs (84 to 97 atoms): 33 to 351 s each on 16 vCPUs (AMD EPYC, Intel Xeon).", "r²SCAN+rVV10 single point on a slab in our DFT code, with a search for lower electronic states, 8 runs (84 to 97 atoms): 108 to 247 s each on 16 vCPUs (AMD EPYC, Intel Xeon).", "optB88-vdW single point on a slab in our DFT code, with a search for lower electronic states, 8 runs (84 to 97 atoms): 44 to 70 s each on 16 vCPUs (AMD EPYC, Intel Xeon).", "RPBE single point on a slab in our DFT code, with a search for lower electronic states, 8 runs (84 to 97 atoms): 25 to 62 s each on 16 vCPUs (AMD EPYC, Intel Xeon).", "rev-vdW-DF2 force constants of an adsorbate by finite differences in our DFT code, 7 runs (85 to 97 atoms): 63 to 308 s each on 16 vCPUs (AMD EPYC, Intel Xeon)."]}